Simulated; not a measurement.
{"formula": "Sc3Ir4Ga", "space_group": "R-3m", "property": "Mössbauer parameters", "of": {"nucleus": "193Ir"}, "method": {"name": "r²SCAN", "program": "dft", "known_error": "These runs use's own PAW data, which differ from the ground state's."}, "notes": ["Spin–orbit coupling is left out, which can move the gradients at and beside Ir. In our tests it moved some heavy elements' by next to nothing, and Bi's in Bi₂Se₃ by over half."], "caution": "The crystal's structure or ground state is in some doubt; see the notes after the results.", "structure": {"cell": {"a": 4.465, "c": 21.935}, "sites": [["Sc", "3a", 0, 0, 0], ["Sc", "6c", 0, 0, 0.2471], ["Ir", "6c", 0, 0, 0.1252], ["Ir", "6c", 0, 0, 0.376], ["Ga", "3b", 0, 0, 0.5]], "relaxed_in": "r²SCAN", "starting_structure": "a guess, made by putting other elements into another crystal's structure, and relaxing or resizing it with learned potentials"}, "values": {"sites": {"Ir1": {"isomer_shift_mm_per_s": 0.0, "quadrupole_splitting_mm_per_s": 0.71, "Vzz_1e21_V_per_m2": 4.62, "asymmetry": 0, "Vzz_axis": "along c (towards a neighbouring Sc)"}, "Ir2": {"isomer_shift_mm_per_s": 0.67, "quadrupole_splitting_mm_per_s": -0.52, "Vzz_1e21_V_per_m2": -3.37, "asymmetry": 0, "Vzz_axis": "along c (along its bonds to Ga and Sc)"}}, "mean_isomer_shift_mm_per_s": 0.33}, "ground_state": {"method": "r²SCAN", "program": "dft", "energy_above_hull_meV_per_atom": 15, "magnetic_order": "none"}, "notes_on_the_results": {"notes": ["The parameters are for atoms at rest. Velocities are for the γ ray of 73 keV. The splitting has the sign of eQVzz, for the ground level's tabulated quadrupole moment Q of +751 mb (Stone, IAEA, INDC(NDS)-0833, 2021). A site's number counts its element's sites in the structure's order.", "By Löwdin's projections in the DFT code, Ir1's d orbitals hold 8.11 electrons, and dxy + dx²−y² − (dxz + dyz)/2 − dz² is 0.00, with z along the axis of Vzz; Ir2's d orbitals hold 8.09 electrons, and dxy + dx²−y² − (dxz + dyz)/2 − dz² is +0.02, with z along the axis of Vzz. These counts move charge from anions to cations, so they compare only between sites with like neighbours, and to about 0.03 electron. A positive imbalance makes Vzz more positive, but uneven p orbitals, which aren't counted, often outweigh it.", "The isomer shift is against Ir metal, from the density at the nucleus by a straight line that is fitted to the measured shifts of 7 sites. So few sites make the known error itself unsure, and five of them are complex ions, which we calculated in salts of our own choice.", "The remaining notes are on the crystal's structure and ground state.", "The ground state's bands, in r²SCAN, touch or overlap only slightly, and that functional can close a real gap."]}, "run_times": {"this_property": ["r²SCAN single point with electric field gradients (8 atoms, 2,916 k-points): 2.6 min on 4 vCPUs (Intel Xeon).", "r²SCAN single point with electric field gradients on a coarser k-mesh as a check (8 atoms, 1,372 k-points): 32 s on 4 vCPUs (Intel Xeon).", "r²SCAN single point (8 atoms, 864 k-points): 24 s on 4 vCPUs (Intel Xeon).", "Together these used 14 vCPU-minutes."]}}